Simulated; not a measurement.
{"formula": "KPd2Se3", "space_group": "R-3m", "property": "band gap", "method": {"name": "HSE06, without phonons or spin–orbit coupling, but for the values that name the coupling", "program": "dft", "known_error": "In our tests on nine compounds of Pd, Pt or Ir without moments, none an oxide, fluoride or chloride, HSE06 missed the measured gap by 0.3 eV on average, either way."}, "notes": ["The change that spin–orbit coupling makes to the gap is from HSE06 made self-consistent with it.", "Coordinates of k are in the reciprocal axes of the conventional cell."], "structure": {"cell": {"a": 7.286, "c": 19.276}, "sites": [["K", "6c", 0, 0, 0.2005], ["Pd", "3a", 0, 0, 0], ["Pd", "9e", 0.5, 0, 0], ["Se", "18h", 0.1629, 0.8371, 0.5991]], "relaxed_in": "r²SCAN+rVV10", "starting_structure": "a calculated one, made by putting other elements into a structure from the Materials Project or the Crystallography Open Database and relaxing it with the learned potential PET-OMat"}, "values": {"band_gap_eV": 1.2, "gap_type": "direct", "valence_top_at": "zone-boundary point k = (0, 0.5, 1)", "conduction_bottom_at": "zone-boundary point k = (0, 0.5, 1)", "least_direct_gap_eV": 1.2, "band_gap_with_spin_orbit_eV": 1.07, "least_direct_gap_with_spin_orbit_eV": 1.07}, "ground_state": {"method": "r²SCAN+rVV10", "program": "dft", "energy_above_hull_meV_per_atom": 0, "band_gap_eV": 0.75, "magnetic_order": "none"}, "run_times": {"this_property": ["HSE06 single point with band energies, 2 runs (12 atoms): 28 s (3×3×3 k-mesh, bands at 5 k-points) and 67 s (4×4×4 k-mesh, bands at 2 k-points) on 16 vCPUs (Intel Xeon).", "HSE06 single point, 2 runs (12 atoms): 26 s (3×3×3 k-mesh) and 60 s (4×4×4 k-mesh) on 16 vCPUs (Intel Xeon).", "r²SCAN+SOC single point with band energies (12 atoms, 50 k-points, with a search for the band edges over many further k-points): 21 s on 16 vCPUs (Intel Xeon).", "HSE06+SOC single point with band energies (12 atoms, 3×3×3 k-mesh, bands at 2 k-points): 3.9 min on 32 vCPUs (Intel Xeon).", "r²SCAN single point, 2 runs (12 atoms): 6 s (50 k-points) and 14 s (5×5×5 k-mesh) on 4 vCPUs (Intel Xeon).", "r²SCAN single point with band energies (12 atoms, 108 k-points, bands at 62 k-points): 16 s on 16 vCPUs (Intel Xeon).", "r²SCAN single point with band energies, 3 runs (12 atoms, 108 k-points, bands at 19 k-points): 15 to 40 s each on 4 vCPUs (Intel Xeon), summing to 93 s.", "Together these used 3.2 vCPU-hours."]}}